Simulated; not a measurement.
{"formula": "V2Ni5Rh2", "space_group": "P-1", "property": "relaxed structure and formation energy", "method": {"name": "r²SCAN", "program": "dft", "known_error": "On alloys and other crystals with few anions or none in our tests, it missed measured formation enthalpies by 0.05 eV per atom and volumes by 1.5% on average. Its competing phases and elements may have used any of our builds. Put on one zero, their energies agreed within 0.13 meV per atom in nine of ten, but about one magnetic run in fifty ended in another state."}, "notes": ["A learned potential took the relaxation's first steps, and DFT finished it. No distortion of lower symmetry was looked for, except any that an order of spins or orbitals brings, so the crystal may be unstable against one.", "The hull is built from a list of measured and predicted phases of these elements, in the same method. Most of those were relaxed by a learned potential and then loosely by DFT, which in a few left the potential's cell as it was.", "In our tests the cohesive energies of 22 transition metals missed by 0.4 eV per atom on average, and a compound carries its elements' errors in proportion.", "The states at the Fermi level are averaged over about 0.1 eV.", "A label such as Ni1 counts that element's sites, in the structure's order.", "The formation energy is relative to bcc V, ferromagnetic fcc Ni and fcc Rh.", "Our list of phases has no other structure of this formula, so none was compared."], "values": {"formation_energy_eV_per_atom": -0.155, "energy_above_hull_meV_per_atom": 103, "cohesive_energy_eV_per_atom": 4.99, "band_gap_eV": 0.0, "states_at_fermi_level_per_eV_per_atom": 0.92, "unenhanced_sommerfeld_coefficient_mJ_per_K2_per_mol_of_atoms": 2.18, "density_g_per_cm3": 9.45, "volume_Å3_per_atom": 11.74, "magnetic_order": "none", "dimensions_of_bonding": 3, "is_polar": false, "nearest_neighbours_Å": {"Ni–Ni": 2.43, "V–Rh": 2.46, "V–Ni": 2.47}, "neighbours": {"V": "3 Rh (2 at 2.46 and 1 at 2.64 Å), 7 Ni at 2.47 to 2.61 Å and 2 V at 2.63 and 2.70 Å [cuboctahedron]", "Ni1": "6 Ni (2 at 2.49, 2 at 2.50 and 2 at 2.51 Å), 2 Rh at 2.52 Å and 4 V (2 at 2.57 and 2 at 2.61 Å) [cuboctahedron]", "Ni2": "2 V at 2.47 and 2.52 Å, 6 Ni at 2.49 to 2.65 Å and 4 Rh at 2.52 to 2.62 Å [cuboctahedron]", "Ni3": "6 Ni at 2.43 to 2.65 Å, 3 V (1 at 2.47, 1 at 2.52 and 1 at 2.58 Å) and 3 Rh (2 at 2.57 and 1 at 2.67 Å) [cuboctahedron]", "Rh": "3 V (2 at 2.46 and 1 at 2.64 Å), 8 Ni at 2.52 to 2.67 Å and 1 Rh at 2.63 Å [cuboctahedron]"}, "lowest_mixture_of_other_formulas": [{"formula": "VNi3", "space_group": "I4/mmm", "share_of_atoms": 0.593, "formation_energy_eV_per_atom": -0.223, "structure_is_from": "the Materials Project"}, {"formula": "VRh3", "space_group": "P6_3/mmc", "share_of_atoms": 0.296, "formation_energy_eV_per_atom": -0.424, "structure_is_from": "the Materials Project"}, {"formula": "Ni", "share_of_atoms": 0.111}], "energy_above_that_mixture_meV_per_atom": 103}, "structure": {"cell": {"a": 4.386, "b": 4.42, "c": 5.742, "alpha": 82.49, "beta": 75, "gamma": 80.57}, "sites": [["V", "2i", 0.2206, 0.4354, 0.1319], ["Ni", "1a", 0, 0, 0], ["Ni", "2i", 0.104, 0.2149, 0.5683], ["Ni", "2i", 0.4451, 0.8912, 0.2094], ["Rh", "2i", 0.3284, 0.666, 0.6746]], "relaxed_in": "r²SCAN", "before_relaxation": {"source": "a calculated one from the Alexandria database", "space_group": "P-1", "cell": {"a": 4.442, "b": 4.47, "c": 5.804, "alpha": 82.49, "beta": 74.93, "gamma": 80.6}, "sites": [["V", "2i", 0.2206, 0.4359, 0.1305], ["Ni", "1a", 0, 0, 0], ["Ni", "2i", 0.1034, 0.2161, 0.5675], ["Ni", "2i", 0.4449, 0.8905, 0.2095], ["Rh", "2i", 0.3282, 0.6664, 0.6751]]}}, "notes_on_the_results": {"notes": ["The VRh₃ in the mixture lies 9 meV per atom below a measured form, which is in space group Pm-3m (COD 1523066).", "No lower state came from starting with parallel or opposed spins."]}, "run_times": {"relaxation_and_ground_state": ["The learned potential PET-OMat, first guess at the structure, which DFT may not use (9 atoms): 11 s on 4 vCPUs (Intel Xeon).", "r²SCAN single point, 2 runs (9 atoms): 17 s (320 k-points, light settings) and 30 s (90 k-points, spin-polarised) on 4 vCPUs (Intel Xeon).", "r²SCAN single point, 18 runs (9 atoms): from 16 s to 35 s (both of those: 320 k-points, spin-polarised, light settings) on 16 vCPUs (Intel Xeon), summing to 6.8 min.", "r²SCAN relaxation (9 atoms, 378 k-points, 6 steps): 19 s on 16 vCPUs (Intel Xeon).", "r²SCAN single point with band energies (9 atoms, 432 k-points, bands at 1,129 k-points): 14 s on 16 vCPUs (AMD EPYC).", "Together these used 2.0 vCPU-hours."]}}